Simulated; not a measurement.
{"fragment": "SiH2I", "formula": "SiH2I", "covered_by": "Si*, 21 in the cell, or 13.7 a nm²", "face": "NbSi₂(10-12)", "about": "Part of a network of reactions for the thermal atomic layer deposition of NbSi2 on itself. The slab was cut from the crystal at rev-vdW-DF2's lattice (a = 4.810, c = 6.607 Å), and is 7.6 Å thick, with its lowest 52% of atoms held and Si outermost. In rev-vdW-DF2 it had the lowest surface energy, by only 1 to 3%, of 24 endings of 6 low-index faces that aren't polar, each in its smallest cell, at chemical potentials midway between those of the film's equilibria with its two neighbouring solids. In rev-vdW-DF2's tests of this slab with Cl, CO and an adatom, a finer k-mesh than the energies' moved an energy of adsorption by up to 0.006 eV (0.5%), a wider cell (where the site was the same) by 0.01 eV (1.0%), and more held layers by 0.03 eV (2.5%), where the percentages are of those energies' mean size.", "method": "Plane-wave PAW DFT in our DFT code. rev-vdW-DF2 made the structures and vibrations, from starts that learned potentials proposed, and r²SCAN+rVV10, optB88-vdW and RPBE are single points on those structures. optB88-vdW is close kin to rev-vdW-DF2, so their agreement shows little. RPBE has no dispersion, so it binds large fragments too weakly, to the slab and to each other. A star marks what is adsorbed. Energies are electronic, with no zero-point energy unless they say so. PET-MAD ran with D3 dispersion. The slab is Nb27Si60, with its lowest 45 atoms held, in a cell of 1.53 nm² by 27.5 Å, with a dipole correction. Its k-mesh is 2×2 shifted for structures and 3×3 shifted for energies, which are extrapolated from a Gaussian smearing of 0.2 eV. Each energy had a search for lower electronic states. rev-vdW-DF2's also tested for a magnet, and the other methods have spin only where it found one. In a bond or a structure the slab's atoms are marked (s) and the layer's (l), and z is from the slab's highest atom under the layer alone. Atoms count as bonded within 1.22 times the sum of their covalent radii plus 0.1 Å, and hollows of different stacking aren't told apart. Wavenumbers are with the slab held still, so by the reduced mass the stretch of a bond to one of its atoms is too low, by up to about half where that atom is much the lighter. The layer is held still too, so the stretch of a heavy atom's bond to one of its light atoms can be several times too low. The layer serves as the surface. Its atoms stay near their places in the lowest arrangement found in which all touch the slab, and none of the slab's moves by over about 1.8 Å. Each energy is taken against that layer alone. Whatever the equation names is added to the whole layer. Whether such a layer would form, or last at a process's temperature, isn't tested here.", "the_layer_alone_in_rev-vdW-DF2": {"copies_by_their_bonds": {"Si to 1 Nb and 1 Si": 9, "Si to 1 Si": 4, "Si to 2 Nb and 2 Si": 2, "Si to 1 Nb and 3 Si": 2, "Si to 1 Nb and 2 Si": 2, "Si to 2 Nb and 1 Si": 1, "Si to 2 Si": 1}, "contacts_of_bonding_length_between_copies": {"Si–Si": 29}}, "known_errors": ["Against 9 binding energies of H, O and small molecules on Ru, Rh and Ir, derived from measurements, the mean absolute error was 0.33 eV (29% of the mean size) in rev-vdW-DF2, 0.49 (43%) in r²SCAN+rVV10, 0.33 (29%) in optB88-vdW and 0.29 (25%) in RPBE. In rev-vdW-DF2, all of them were too strong. RPBE's error is mostly that of NH₃ and two alkanes, which it binds too weakly or not at all. In rev-vdW-DF2, 7 differences between them of over 0.2 eV (0.61 on average) were 25% off, and 100% had the right sign. So rev-vdW-DF2 missed our pass mark (0.2 eV and 25%, with differences under 50% off and 85% right in sign). Trends between faces are barely tested. No measured case had a halogen, a precursor or a large ligand, or was on Mo or a compound.", "That check is of clean faces. Among spectators only two values were checked, water's binding among O on Ru and CO's barrier to burning among O on Rh (with 0.44 of a layer, against the measured 0.5), and the mean absolute error was 0.18 eV (20% of the mean size) in rev-vdW-DF2, 0.33 (37%) in r²SCAN+rVV10, 0.18 (21%) in optB88-vdW and 0.27 (30%) in RPBE. These are too few for a pass.", "A lower arrangement may exist. A fragment that is no step's reactant has seldom had such a start.", "Of 161 random states and tops on covered faces, a search twice as long from another seed found one lower by over 0.1 eV for 29 (18%), by 1.12 eV at most, and only a higher one for 25. It found one for 1 of the 2 that had none.", "In 14 random cases with no spin in the narrower cells, VASP's r²SCAN+rVV10 gave the saddles' heights over their two ends within 0.008 eV of this program's on average (1.0% of their mean size), and 0.04 eV at worst."], "search": "The learned potential PET-MAD relaxed 40 starts, and then 16 changes to the lowest. Another learned potential relaxed the lowest again, with more starts. DFT relaxed 5 of the proposed structures.", "reaction": "SiH4(g) + HI(g) → SiH2I* + 1.5 H2(g)", "its_energy_eV": {"covered": {"rev-vdW-DF2": -1.59, "r²SCAN+rVV10": -1.69, "optB88-vdW": -1.7, "RPBE": -0.92, "range": "0.78 eV, 53% of their mean size (0.11 eV without RPBE)", "signs": "agree"}, "clean": {"rev-vdW-DF2": -2.04, "r²SCAN+rVV10": -2.06, "optB88-vdW": -1.86, "RPBE": -1.18}}, "rise_from_the_clean_face_eV": {"rev-vdW-DF2": 0.45, "r²SCAN+rVV10": 0.38, "optB88-vdW": 0.16, "RPBE": 0.26, "range": "0.29 eV, 93% of their mean size (0.29 eV without RPBE)", "signs": "agree"}, "in_rev-vdW-DF2": {"bonded": "Si to 1 Si", "bonded_on_the_clean_face": "Si to 2 Nb and 2 Si; H to 1 Nb; I to 1 Nb and 1 Si", "bonds_to_the_slab_Å": {"Si1–Si(l)": [2.35]}, "own_bonds_Å": {"Si1–H2": 1.5, "Si1–H3": 1.49, "Si1–I4": 2.49}, "bader_charge_e": -0.05, "bader_charges_e": {"Si1": 1.72, "H2": -0.63, "H3": -0.63, "I4": -0.51}, "work_function_eV": {"the_layer_alone": 4.68, "with_it": 4.58}, "wavenumbers_cm-1": "12 25 59 69 276 336 411 595 691 887 2126 2153", "structure_Å": "Si1 0.00 0.00 4.32; H2 1.19 0.90 4.34; H3 -0.80 0.20 5.56; I4 0.86 -2.33 4.34; Si(l) -1.25 0.18 2.34"}, "doubts": ["Some of these results are doubtful; see the notes after them."], "notes_on_the_results": {"doubts": ["SiH2I* on the clean face is 0.26 eV higher in rev-vdW-DF2 in the lowest pose found with no bond past the usual limit."]}, "run_times": ["a search for a fragment's layers with the learned potential PET-MAD (120 atoms): 4,608 s on 16 vCPUs (AMD EPYC).", "anneals by molecular dynamics, and relaxations with a learned potential, and not DFT (108 atoms): 109 s on one shared H100.", "relaxations with a learned potential, and not DFT, 2 runs (108 to 112 atoms): 1 to 7 s each on one shared H100.", "rev-vdW-DF2 relaxation of a slab in our DFT code, 10 runs (108 to 112 atoms): 69 to 311 s each on 16 vCPUs (AMD EPYC, Intel Xeon).", "rev-vdW-DF2 single point on a slab in our DFT code, with a search for lower electronic states, 4 runs (108 to 112 atoms): 25 to 301 s each on 16 vCPUs (AMD EPYC).", "a search for a fragment's poses with the learned potential PET-MAD (112 atoms): 278 s on 16 vCPUs (Intel Xeon).", "r²SCAN+rVV10 single point on a slab in our DFT code, with a search for lower electronic states, 2 runs (108 to 112 atoms): 484 to 526 s each on 16 vCPUs (Intel Xeon).", "optB88-vdW single point on a slab in our DFT code, with a search for lower electronic states, 2 runs (108 to 112 atoms): 60 to 140 s each on 16 vCPUs (AMD EPYC, Intel Xeon).", "RPBE single point on a slab in our DFT code, with a search for lower electronic states, 2 runs (108 to 112 atoms): 102 to 109 s each on 16 vCPUs (Intel Xeon).", "rev-vdW-DF2 force constants of an adsorbate by finite differences in our DFT code (112 atoms): 572 s on 16 vCPUs (Intel Xeon)."]}